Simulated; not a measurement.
{"formula": "C2H6Cd", "space_group": "P2_1/c", "property": "refractive index and optical absorption", "method": {"name": "r²SCAN+rVV10 by independent particles, moved to HSE06's gap, without excitons, local fields, phonons or spin–orbit coupling", "program": "dft", "known_error": "In our tests on three crystals of molecules or rare-gas atoms the refractive index was 6 to 9% too high, partly because their relaxed cells are denser than the measured ones."}, "notes": ["The onsets rest on HSE06's gap, which is too narrow in such crystals, and leave out excitons, which lower a real edge and so take back much of that error, or reverse it. In our two tests, that gap lay 0.3 and 0.4 eV above the measured edge of absorption.", "Coordinates of k are in the reciprocal axes of the conventional cell.", "The remaining notes are on the crystal's structure and ground state.", "In a crystal of molecules, the gap in r²SCAN+rVV10 was typically 35 to 45% narrower than by G₀W₀ in our tests."], "caution": "The crystal's structure or ground state is in some doubt; see the notes after the results.", "structure": {"cell": {"a": 6.894, "b": 7.399, "c": 7.932, "beta": 117.95}, "sites": [["Cd", "4e", 0.2448, 0.0932, 0.0145], ["C", "4e", 0.0483, 0.1945, 0.3338], ["C", "4e", 0.447, 0.6159, 0.6985], ["H", "4e", 0.0434, 0.7435, 0.3127], ["H", "4e", 0.0674, 0.6425, 0.12], ["H", "4e", 0.1567, 0.0841, 0.3396], ["H", "4e", 0.3931, 0.646, 0.8051], ["H", "4e", 0.3822, 0.0704, 0.7269], ["H", "4e", 0.4363, 0.74, 0.6198]], "relaxed_in": "r²SCAN+rVV10", "starting_structure": "a measured one from the Crystallography Open Database"}, "values": {"refractive_index_at_long_wavelengths": 1.8, "electronic_permittivity": 3.22, "refractive_index_at_589_nm": 1.84, "refractive_index_at_589_nm_by_polarisation": {"at 28° from a": 1.73, "at 56° from c": 1.89, "along b": 1.9}, "birefringence_at_long_wavelengths": 0.142, "birefringence_at_589_nm": 0.168, "abbe_number": 24, "onset_of_direct_absorption_at_1_per_μm_eV": 4.9, "onset_above_band_gap_eV": 0.13, "onset_of_direct_absorption_at_10_per_μm_eV": 5.07, "direct_absorption_at_589_nm_per_μm": 0, "efficiency_of_an_ideal_solar_cell_0.5_μm_thick_by_direct_absorption_percent": 0.0}, "ground_state": {"method": "r²SCAN+rVV10", "program": "dft", "energy_above_hull_meV_per_atom": 193, "magnetic_order": "none"}, "notes_on_the_results": {"notes": ["Every transition is moved up by 0.72 eV, which makes the least direct gap 4.79 eV, as in HSE06. The band gap in HSE06 is 4.77 eV, and without phonons nothing is absorbed between the two.", "The transition across r²SCAN+rVV10's least direct gap, at a point near k = (0.33, 0, −0.04), is weak: its Kane energy 2|p|²/m is 0.04 eV, as a mean over polarisations. The first transition at that point whose mean Kane energy is 1 eV or more lies 0.42 eV higher.", "Some polarisation reaches 1 per μm at 4.85 eV, and at 5.23 eV all of them do, a spread of 0.38 eV. The first polarisation lies at 53° from c and the last at 27° from a, 88° apart.", "Up to 12 eV, the mean ε₂, smoothed by 0.1 eV, has peaks of 4.9 at 5.7 eV and 3.9 at 6.9 eV.", "The remaining notes are on the crystal's structure and ground state.", "Its volume ends 11% smaller and its cell's a ends 8% shorter than in the measured structure from which it began. The calculation leaves out thermal and zero-point expansion."]}, "run_times": {"this_property": ["HSE06 single point with band energies (36 atoms, 20 k-points, bands at 7 k-points): 16 s on 16 vCPUs (AMD EPYC).", "r²SCAN+rVV10 single point with independent-particle optics (36 atoms, 48 k-points, 155 bands, k·p interpolation between the k-points): 30 s on 16 vCPUs (AMD EPYC).", "r²SCAN+rVV10 single point with independent-particle optics (36 atoms, 48 k-points, 1 k-point for the optics, 55 empty bands): 15 s on 16 vCPUs (AMD EPYC).", "Together these used 16 vCPU-minutes."]}}